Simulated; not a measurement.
{"formula": "SrV4O10", "space_group": "P-1", "property": "infrared spectrum", "method": {"name": "r²SCAN+U (U = 1 eV on V), from the harmonic vibrations at Γ and the Born charges, with those charges from Berry phases, and with the electronic permittivity in HSE06", "program": "dft", "known_error": "In our tests of r²SCAN on 200 measured infrared and Raman lines of 41 crystals, half of the frequencies were within 1.6% and nine in ten within 7%, soft ones worst, but no intensity was compared with a measurement; none of those tests was on a magnet."}, "notes": ["In our tests HSE06's electronic permittivity was 5% below the measured one in MnO, and 7 to 25% below PBEsol+U's in four oxides.", "By symmetry, the optical modes are 45Ag, seen in Raman spectra alone; and 42Au, seen in infrared spectra alone.", "The lines are at their harmonic, transverse frequencies. Stability away from Γ wasn't calculated. Intensities are areas, averaged over directions and for a mole of the formula as it's written. A relative one has the largest as 100, and is null where symmetry forbids the line. Only the main shares of the kinetic energy are given. A line with no motion named may still stretch bonds.", "The remaining notes are on the crystal's structure and ground state.", "r²SCAN+U can choose the wrong magnetic order, or give one to a crystal that really has none.", "A U can give moments to a compound with one d electron that really has none, as it does the metal SrVO₃, and VO₂, whose ions really pair."], "caution": "Some of these results are doubtful; see the notes after them.", "structure": {"cell": {"a": 6.156, "b": 7.34, "c": 8.948, "alpha": 89.87, "beta": 87.73, "gamma": 72.61}, "sites": [["Sr", "2i", 0.1813, 0.2065, 0.0157], ["V", "2i", 0.1188, 0.9655, 0.661], ["V", "2i", 0.1334, 0.471, 0.6604], ["V", "2i", 0.4579, 0.3808, 0.3394], ["V", "2i", 0.4737, 0.8871, 0.336], ["O", "2i", 0.0751, 0.4939, 0.8424], ["O", "2i", 0.0836, 0.9643, 0.8448], ["O", "2i", 0.1563, 0.9655, 0.397], ["O", "2i", 0.1743, 0.4531, 0.4094], ["O", "2i", 0.198, 0.1935, 0.646], ["O", "2i", 0.2044, 0.7052, 0.6292], ["O", "2i", 0.4344, 0.3631, 0.1625], ["O", "2i", 0.4506, 0.9186, 0.1544], ["O", "2i", 0.4697, 0.8777, 0.6019], ["O", "2i", 0.4703, 0.3875, 0.6326]], "relaxed_in": "r²SCAN+U (U = 1 eV on V)", "starting_structure": "a calculated one from the Materials Project"}, "values": {"infrared_active_lines": 42, "strongest_line_cm-1": 513, "its_intensity_km_per_mol": 2658, "total_intensity_km_per_mol": 15472, "highest_polar_longitudinal_frequency_cm-1": 1036, "lines": [{"frequency_cm-1": 75, "symmetry": "Ag", "relative_intensity": null, "raman_active": true, "kinetic_energy": "Sr 72%, O 23%"}, {"frequency_cm-1": 95, "symmetry": "Au", "relative_intensity": 1, "raman_active": false, "kinetic_energy": "Sr 63%, O 23%"}, {"frequency_cm-1": 105, "symmetry": "Ag", "relative_intensity": null, "raman_active": true, "kinetic_energy": "Sr 72%, V 17%"}, {"frequency_cm-1": 109, "symmetry": "Au", "relative_intensity": 2, "raman_active": false, "kinetic_energy": "Sr 61%, V 22%, O 17%"}, {"frequency_cm-1": 117, "symmetry": "Ag", "relative_intensity": null, "raman_active": true, "kinetic_energy": "Sr 41%, V 30%, O 29%"}, {"frequency_cm-1": 118, "symmetry": "Au", "relative_intensity": 6, "raman_active": false, "kinetic_energy": "Sr 57%, O 29%"}, {"frequency_cm-1": 123, "symmetry": "Ag", "relative_intensity": null, "raman_active": true, "kinetic_energy": "V 59%, O 35%"}, {"frequency_cm-1": 135, "symmetry": "Ag", "relative_intensity": null, "raman_active": true, "kinetic_energy": "Sr 48%, V 27%, O 24%"}, {"frequency_cm-1": 139, "symmetry": "Au", "relative_intensity": 0, "raman_active": false, "kinetic_energy": "O 51%, V 40%"}, {"frequency_cm-1": 147, "symmetry": "Ag", "relative_intensity": null, "raman_active": true, "kinetic_energy": "O 47%, V 43%"}, {"frequency_cm-1": 149, "symmetry": "Au", "relative_intensity": 3, "raman_active": false, "kinetic_energy": "O 45%, V 31%, Sr 24%"}, {"frequency_cm-1": 156, "symmetry": "Ag", "relative_intensity": null, "raman_active": true, "kinetic_energy": "V 51%, O 43%"}, {"frequency_cm-1": 167, "symmetry": "Ag", "relative_intensity": null, "raman_active": true, "kinetic_energy": "O 74%, V 24%"}, {"frequency_cm-1": 167, "symmetry": "Au", "relative_intensity": 1, "raman_active": false, "kinetic_energy": "O 57%, V 38%"}, {"frequency_cm-1": 173, "symmetry": "Ag", "relative_intensity": null, "raman_active": true, "kinetic_energy": "O 62%, V 25%"}, {"frequency_cm-1": 181, "symmetry": "Au", "relative_intensity": 0, "raman_active": false, "kinetic_energy": "V 62%, O 38%"}, {"frequency_cm-1": 182, "symmetry": "Ag", "relative_intensity": null, "raman_active": true, "kinetic_energy": "O 54%, V 42%"}, {"frequency_cm-1": 184, "symmetry": "Au", "relative_intensity": 2, "raman_active": false, "kinetic_energy": "O 81%"}, {"frequency_cm-1": 190, "symmetry": "Ag", "relative_intensity": null, "raman_active": true, "kinetic_energy": "O 61%, V 34%"}, {"frequency_cm-1": 197, "symmetry": "Au", "relative_intensity": 0, "raman_active": false, "kinetic_energy": "O 51%, V 49%"}, {"frequency_cm-1": 204, "symmetry": "Ag", "relative_intensity": null, "raman_active": true, "kinetic_energy": "O 48%, V 47%"}, {"frequency_cm-1": 212, "symmetry": "Au", "relative_intensity": 0, "raman_active": false, "kinetic_energy": "O 79%, V 20%"}, {"frequency_cm-1": 214, "symmetry": "Ag", "relative_intensity": null, "raman_active": true, "kinetic_energy": "O 53%, V 44%"}, {"frequency_cm-1": 220, "symmetry": "Au", "relative_intensity": 2, "raman_active": false, "kinetic_energy": "O 61%, V 38%"}, {"frequency_cm-1": 226, "symmetry": "Ag", "relative_intensity": null, "raman_active": true, "kinetic_energy": "O 55%, V 40%"}, {"frequency_cm-1": 228, "symmetry": "Ag", "relative_intensity": null, "raman_active": true, "kinetic_energy": "O 61%, V 34%"}, {"frequency_cm-1": 246, "symmetry": "Au", "relative_intensity": 1, "raman_active": false, "kinetic_energy": "O 74%, V 25%"}, {"frequency_cm-1": 248, "symmetry": "Au", "relative_intensity": 0, "raman_active": false, "kinetic_energy": "O 81%, V 18%"}, {"frequency_cm-1": 248, "symmetry": "Ag", "relative_intensity": null, "raman_active": true, "kinetic_energy": "O 81%, V 18%"}, {"frequency_cm-1": 250, "symmetry": "Ag", "relative_intensity": null, "raman_active": true, "kinetic_energy": "O 89%"}, {"frequency_cm-1": 269, "symmetry": "Au", "relative_intensity": 3, "raman_active": false, "kinetic_energy": "O 77%, V 21%"}, {"frequency_cm-1": 279, "symmetry": "Ag", "relative_intensity": null, "raman_active": true, "kinetic_energy": "O 83%, V 17%"}, {"frequency_cm-1": 279, "symmetry": "Au", "relative_intensity": 2, "raman_active": false, "kinetic_energy": "O 73%, V 25%"}, {"frequency_cm-1": 288, "symmetry": "Au", "relative_intensity": 6, "raman_active": false, "kinetic_energy": "O 73%, V 25%"}, {"frequency_cm-1": 291, "symmetry": "Ag", "relative_intensity": null, "raman_active": true, "kinetic_energy": "O 62%, V 38%"}, {"frequency_cm-1": 301, "symmetry": "Au", "relative_intensity": 3, "raman_active": false, "kinetic_energy": "O 88%"}, {"frequency_cm-1": 306, "symmetry": "Ag", "relative_intensity": null, "raman_active": true, "kinetic_energy": "O 73%, V 27%"}, {"frequency_cm-1": 316, "symmetry": "Au", "relative_intensity": 6, "raman_active": false, "kinetic_energy": "O 80%, V 19%"}, {"frequency_cm-1": 324, "symmetry": "Ag", "relative_intensity": null, "raman_active": true, "kinetic_energy": "O 83%, V 17%"}, {"frequency_cm-1": 334, "symmetry": "Ag", "relative_intensity": null, "raman_active": true, "kinetic_energy": "O 83%, V 17%"}, {"frequency_cm-1": 335, "symmetry": "Au", "relative_intensity": 41, "raman_active": false, "kinetic_energy": "O 80%, V 19%"}, {"frequency_cm-1": 345, "symmetry": "Ag", "relative_intensity": null, "raman_active": true, "kinetic_energy": "O 84%, V 16%"}, {"frequency_cm-1": 351, "symmetry": "Au", "relative_intensity": 6, "raman_active": false, "kinetic_energy": "V 54%, O 46%"}, {"frequency_cm-1": 358, "symmetry": "Au", "relative_intensity": 2, "raman_active": false, "kinetic_energy": "O 76%, V 24%"}, {"frequency_cm-1": 364, "symmetry": "Au", "relative_intensity": 8, "raman_active": false, "kinetic_energy": "O 80%, V 20%"}, {"frequency_cm-1": 366, "symmetry": "Ag", "relative_intensity": null, "raman_active": true, "kinetic_energy": "V 51%, O 49%"}, {"frequency_cm-1": 384, "symmetry": "Ag", "relative_intensity": null, "raman_active": true, "kinetic_energy": "O 78%, V 22%"}, {"frequency_cm-1": 385, "symmetry": "Au", "relative_intensity": 3, "raman_active": false, "kinetic_energy": "O 75%, V 25%"}, {"frequency_cm-1": 387, "symmetry": "Ag", "relative_intensity": null, "raman_active": true, "kinetic_energy": "O 82%, V 18%"}, {"frequency_cm-1": 400, "symmetry": "Ag", "relative_intensity": null, "raman_active": true, "kinetic_energy": "O 81%, V 19%"}, {"frequency_cm-1": 402, "symmetry": "Ag", "relative_intensity": null, "raman_active": true, "kinetic_energy": "O 69%, V 31%"}, {"frequency_cm-1": 404, "symmetry": "Au", "relative_intensity": 3, "raman_active": false, "kinetic_energy": "O 94%"}, {"frequency_cm-1": 408, "symmetry": "Au", "relative_intensity": 1, "raman_active": false, "kinetic_energy": "O 58%, V 42%"}, {"frequency_cm-1": 420, "symmetry": "Au", "relative_intensity": 2, "raman_active": false, "kinetic_energy": "O 75%, V 24%"}, {"frequency_cm-1": 429, "symmetry": "Au", "relative_intensity": 11, "raman_active": false, "kinetic_energy": "O 67%, V 33%"}, {"frequency_cm-1": 440, "symmetry": "Ag", "relative_intensity": null, "raman_active": true, "kinetic_energy": "O 50%, V 50%"}, {"frequency_cm-1": 460, "symmetry": "Ag", "relative_intensity": null, "raman_active": true, "kinetic_energy": "O 79%, V 21%"}, {"frequency_cm-1": 461, "symmetry": "Au", "relative_intensity": 11, "raman_active": false, "kinetic_energy": "O 51%, V 49%"}, {"frequency_cm-1": 464, "symmetry": "Ag", "relative_intensity": null, "raman_active": true, "kinetic_energy": "V 54%, O 46%"}, {"frequency_cm-1": 475, "symmetry": "Au", "relative_intensity": 18, "raman_active": false, "kinetic_energy": "O 66%, V 33%"}, {"frequency_cm-1": 482, "symmetry": "Ag", "relative_intensity": null, "raman_active": true, "kinetic_energy": "O 80%, V 20%"}, {"frequency_cm-1": 495, "symmetry": "Au", "relative_intensity": 89, "raman_active": false, "kinetic_energy": "O 75%, V 25%"}, {"frequency_cm-1": 495, "symmetry": "Ag", "relative_intensity": null, "raman_active": true, "kinetic_energy": "O 78%, V 22%"}, {"frequency_cm-1": 500, "symmetry": "Ag", "relative_intensity": null, "raman_active": true, "kinetic_energy": "O 64%, V 36%"}, {"frequency_cm-1": 500, "symmetry": "Au", "relative_intensity": 91, "raman_active": false, "kinetic_energy": "O 70%, V 30%", "motion": "stretches V–O"}, {"frequency_cm-1": 513, "symmetry": "Au", "relative_intensity": 100, "raman_active": false, "kinetic_energy": "O 78%, V 22%", "motion": "stretches V–O"}, {"frequency_cm-1": 529, "symmetry": "Ag", "relative_intensity": null, "raman_active": true, "kinetic_energy": "O 87%"}, {"frequency_cm-1": 542, "symmetry": "Au", "relative_intensity": 18, "raman_active": false, "kinetic_energy": "O 77%, V 23%"}, {"frequency_cm-1": 544, "symmetry": "Ag", "relative_intensity": null, "raman_active": true, "kinetic_energy": "O 77%, V 23%", "motion": "stretches V–O"}, {"frequency_cm-1": 644, "symmetry": "Au", "relative_intensity": 6, "raman_active": false, "kinetic_energy": "O 88%", "motion": "stretches V–O"}, {"frequency_cm-1": 654, "symmetry": "Au", "relative_intensity": 8, "raman_active": false, "kinetic_energy": "O 85%", "motion": "stretches V–O"}, {"frequency_cm-1": 655, "symmetry": "Ag", "relative_intensity": null, "raman_active": true, "kinetic_energy": "O 95%", "motion": "stretches V–O"}, {"frequency_cm-1": 701, "symmetry": "Au", "relative_intensity": 2, "raman_active": false, "kinetic_energy": "O 95%", "motion": "stretches V–O"}, {"frequency_cm-1": 714, "symmetry": "Ag", "relative_intensity": null, "raman_active": true, "kinetic_energy": "O 93%", "motion": "stretches V–O"}, {"frequency_cm-1": 736, "symmetry": "Ag", "relative_intensity": null, "raman_active": true, "kinetic_energy": "O 88%", "motion": "stretches V–O"}, {"frequency_cm-1": 738, "symmetry": "Au", "relative_intensity": 5, "raman_active": false, "kinetic_energy": "O 89%", "motion": "stretches V–O"}, {"frequency_cm-1": 752, "symmetry": "Ag", "relative_intensity": null, "raman_active": true, "kinetic_energy": "O 93%", "motion": "stretches V–O"}, {"frequency_cm-1": 761, "symmetry": "Ag", "relative_intensity": null, "raman_active": true, "kinetic_energy": "O 84%, V 16%", "motion": "stretches V–O"}, {"frequency_cm-1": 761, "symmetry": "Au", "relative_intensity": 13, "raman_active": false, "kinetic_energy": "O 81%, V 19%", "motion": "stretches V–O"}, {"frequency_cm-1": 865, "symmetry": "Au", "relative_intensity": 3, "raman_active": false, "kinetic_energy": "O 80%, V 20%", "motion": "stretches V–O"}, {"frequency_cm-1": 867, "symmetry": "Au", "relative_intensity": 19, "raman_active": false, "kinetic_energy": "O 78%, V 22%", "motion": "stretches V–O"}, {"frequency_cm-1": 887, "symmetry": "Au", "relative_intensity": 58, "raman_active": false, "kinetic_energy": "O 77%, V 23%", "motion": "stretches V–O"}, {"frequency_cm-1": 888, "symmetry": "Ag", "relative_intensity": null, "raman_active": true, "kinetic_energy": "O 78%, V 22%", "motion": "stretches V–O"}, {"frequency_cm-1": 904, "symmetry": "Ag", "relative_intensity": null, "raman_active": true, "kinetic_energy": "O 79%, V 21%", "motion": "stretches V–O"}, {"frequency_cm-1": 945, "symmetry": "Ag", "relative_intensity": null, "raman_active": true, "kinetic_energy": "O 77%, V 23%", "motion": "stretches V–O"}, {"frequency_cm-1": 984, "symmetry": "Au", "relative_intensity": 23, "raman_active": false, "kinetic_energy": "O 75%, V 25%", "motion": "stretches V–O"}, {"frequency_cm-1": 1030, "symmetry": "Ag", "relative_intensity": null, "raman_active": true, "kinetic_energy": "O 75%, V 25%", "motion": "stretches V–O"}]}, "ground_state": {"method": "r²SCAN+U", "program": "dft", "energy_above_hull_meV_per_atom": 0, "magnetic_order": "ferromagnetic", "kind_of_order_is_decided_in_this_method": false}, "notes_on_the_results": {"notes": ["The second strongest line, at 500 cm⁻¹, is 91% as strong as the strongest, so a small error could make them change places.", "The Born charges, as means over directions and each element's atoms, are 2.83 for Sr, 4.34 for V and −2.02 for O.", "The remaining notes are on the crystal's structure and ground state.", "The magnetic order is undecided, since the lowest states are too close to rank with confidence."]}, "run_times": {"this_property": ["r²SCAN+U finite-difference Γ-point phonons with their ground state (30 atoms, 60 k-points, spin-polarised): 82 min on 16 vCPUs (AMD EPYC).", "r²SCAN+U single point with Berry-phase polarisation, 91 runs (30 atoms, 150 k-points, spin-polarised): 4.2 to 8.6 min each on 16 vCPUs, summing to 9.4 h.", "HSE06 single point (30 atoms, 24 k-points, spin-polarised): 9.2 min on 16 vCPUs (AMD EPYC).", "HSE06 DFPT permittivity and Born charges with their ground state (30 atoms, 24 k-points, spin-polarised): 51 min on 32 vCPUs (AMD EPYC).", "Together these used 202 vCPU-hours."]}}